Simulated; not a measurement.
{"formula": "AuIrS2", "space_group": "C2/c", "property": "refractive index and optical absorption", "method": {"name": "r²SCAN by independent particles, moved to HSE06's gap, without excitons, local fields, phonons or spin–orbit coupling", "program": "dft", "known_error": "In our tests on 54 crystals with direct gaps over 1.2 eV, it missed the refractive index measured below the gap by 3% on average, while Abbe numbers were about a quarter too high, and absorption near the edge was often only half the measured."}, "notes": ["If p, d or f levels of Au and Ir form a band edge, spin–orbit coupling mixes them, which can shrink the spread between polarisations.", "The onsets share the error of HSE06's gap. In our tests on nine compounds of Pd, Pt or Ir without moments, none an oxide, fluoride or chloride, HSE06 missed the measured gap by 0.3 eV on average, either way.", "Coordinates of k are in the reciprocal axes of the conventional cell."], "caution": "Some of these results are doubtful; see the notes after them.", "values": {"refractive_index_at_long_wavelengths": 3.43, "electronic_permittivity": 11.8, "refractive_index_at_589_nm": 4.31, "refractive_index_at_589_nm_by_polarisation": {"along b": 3.99, "at 28° from c": 4.19, "at 11° from a": 4.74}, "birefringence_at_long_wavelengths": 0.218, "birefringence_at_589_nm": 0.751, "abbe_number": null, "onset_of_direct_absorption_at_1_per_μm_eV": 1.6, "onset_above_band_gap_eV": 0.17, "onset_of_direct_absorption_at_10_per_μm_eV": 2.1, "direct_absorption_at_589_nm_per_μm": 10, "efficiency_of_an_ideal_solar_cell_0.5_μm_thick_by_direct_absorption_percent": 26.2}, "structure": {"cell": {"a": 14.02, "b": 3.579, "c": 6.227, "beta": 107.12}, "sites": [["Au", "4a", 0, 0, 0], ["Ir", "4c", 0.25, 0.25, 0], ["S", "8f", 0.1629, 0.2378, 0.611]], "relaxed_in": "r²SCAN", "starting_structure": "a calculated one from the Alexandria database"}, "ground_state": {"method": "r²SCAN", "program": "dft", "energy_above_hull_meV_per_atom": 80, "magnetic_order": "none"}, "notes_on_the_results": {"notes": ["Every transition is moved up by 0.64 eV, which makes the least direct gap 1.58 eV, as in HSE06. The band gap in HSE06 is 1.43 eV, and without phonons nothing is absorbed between the two.", "The transition across r²SCAN's least direct gap, at a point near k = (0, 0.46, 0), is allowed: its Kane energy 2|p|²/m is 1.08 eV, as a mean over polarisations.", "Some polarisation reaches 1 per μm at 1.58 eV, and at 2.04 eV all of them do, a spread of 0.45 eV. The first polarisation lies nearly perpendicular to the ab plane and the last along b, 90° apart.", "Up to 9 eV, the mean ε₂, smoothed by 0.1 eV, has a peak of 13 at 3.8 eV.", "Light of 589 nm lies above the direct gap, so the index there is the real part of a complex one, which we haven't tested and which can change fast with the wavelength. The mean index rises by 0.0141 from 656 to 486 nm, for an Abbe number of 234.5, which doesn't count, since the crystal absorbs at or near those wavelengths.", "Sunlight (AM1.5G) offers 31.8 mA/cm² above the band gap of 1.43 eV, of which a film 500 nm thick on a mirror, with no reflection at its front, absorbs 25.3 by direct transitions. With only the radiative loss of a perfect absorber with that gap, a film's efficiency would be 26.2%.", "The remaining notes are on the crystal's structure and ground state.", "The crystal lies 80 meV per atom above another structure of this formula, one from OQMD in space group R-3m.", "At its size, the gap in r²SCAN is typically 20 to 40% too narrow, by our tests, and can be under half the real one."]}, "run_times": {"this_property": ["HSE06 single point with band energies (8 atoms, 135 k-points, bands at 8 k-points): 21 s on 16 vCPUs (Intel Xeon).", "r²SCAN single point with independent-particle optics (8 atoms, 225 k-points, 88 bands, k·p interpolation between the k-points): 70 s on 4 vCPUs (Intel Xeon).", "r²SCAN single point with independent-particle optics (8 atoms, 225 k-points, 1 k-point for the optics, 22 empty bands): 32 s on 4 vCPUs (Intel Xeon).", "Together these used 12 vCPU-minutes."]}}